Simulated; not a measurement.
{"property": "capture of carriers at a defect's level", "host": "SiGe, ordered as zinc blende (the real alloy is random)", "formula": "SiGe", "space_group": "F-43m", "defect": "Hg on a site of Si", "symbol": "Hg_Si", "level": "(0/-1)", "series": ["Capture at the levels of Hg_Si in SiGe, ordered as zinc blende (the real alloy is random)", "Capture at the (0/-1) level of Hg_Si in SiGe, ordered as zinc blende (the real alloy is random), alone and with a neighbouring defect", "Capture at the (0/-1) level of defects on a site of Si in SiGe, ordered as zinc blende (the real alloy is random)", "Capture at the (0/-1) level of Hg on a group-IV site, in several hosts"], "method": "Every value is calculated by DFT, and not measured, in our plane-wave PAW DFT code. Each is under its method's name: the screened hybrid HSE06; DD-r²SCAN, which is r²SCAN with a share of 1/ε∞ = 0.081 of unscreened exact exchange; the middle-range hybrid HISS; or plain r²SCAN, whose gap is too narrow. The cell has 216 sites, on r²SCAN's lattice, with a shifted 2×2×2 k-mesh and smooth cutoffs centred on 360 eV (HSE06 and HISS) and 390 eV (DD-r²SCAN and r²SCAN). The defect's runs and the band edges take large frozen cores for Ge. Each charge's start came from a search of many sites, shapes and spins in r²SCAN and HSE06. HSE06 relaxed those starts. To find two states that a downhill path joins, one charge's structure is then given the other charge and relaxed. Each method relaxed both states at those spins, and followed each along the line through the minima, with closed shells kept unpolarised. Lower electronic states were searched for at both minima's structures, and not at the other points. The points take a looser SCF tolerance than the default, which moved a test's energy by under 0.2 meV. Where the carrier leaves its orbital on the defect, the difference of the two curves is extended as a straight line. Levels have Kumagai and Oba's correction (Phys. Rev. B 89, 195205), and count from that method's own band edges. Cross-sections follow Alkauskas, Yan and Van de Walle (Phys. Rev. B 90, 075202), on each method's anharmonic curves. All take HSE06's electron–phonon coupling with the bands within 26 meV of the edge, uncorrected for the cell's charge, and a point charge's Sommerfeld factor at HSE06's harmonic mean mass. That analysis is by our own code. There is no spin–orbit coupling, dispersion term, vibrational entropy or narrowing of the gap by vibrations.", "lab_check": {"result": "This kind missed most of the marks that were set before it was compared with measurements. Only its levels passed. The figures are HSE06's, mostly for Si, Ge and GaN, and no gate oxide or silicon nitride was checked.", "levels": "Passed in HSE06 and DD-r²SCAN, and missed in the other two. 55 of 57 were found, and missed by 0.13 eV on average (10% of the gap), and by up to 0.67. DD-r²SCAN's missed by 0.13, HISS's by 0.18 and r²SCAN's by 0.28. Differences within a host missed by 0.14 eV, which is 90% of their mean size, though those over 0.2 eV had the right sign in 93% of pairs. The only three in oxides (Ga₂O₃ and ZnO) were all about 0.4 eV too shallow (34 to 71% of their depth). HSE06's gaps of GaN and AlN are 8% too narrow, and the other hybrids' 5 to 16% too wide. Oxides' gaps may be further off.", "relaxation_energies": "Missed. 20 were too large by 0.17 eV on average (53% of the measured mean), as an offset and not a factor, and the other hybrids' were larger still. In GaN about 0.07 eV of that comes from how the measured ones are defined. Changes within a host were good to 28%, and those over 0.1 eV had the right sign in 96% of pairs. Ten phonon energies were 37% too low, largely as they leave out the ions beyond the cell.", "light": "Missed. All 16 energies were too low, by 0.45 eV on average (17%; DD-r²SCAN's missed by 12% and HISS's by 11%) and by up to 1.3 in ZnO, though changes over 0.2 eV within a host all had the right sign. Ten widths in GaN were within 11% on average, but their order was unreliable.", "cross_sections": "Missed badly. 30 of 44 got a value. The 16 that release under three times their relaxation energy were off by a median factor of 10, and by up to 10⁵. The other 14 were off by a median factor of about 6,000, and by up to 10¹⁰ or more, nearly all too low, as were all 7 at attractive centres.", "barriers": "Missed. The cross-sections' own had a value for only 11, which missed by 0.02 eV on average, or as much as their size. Of the 16 classical barriers on the curves, 8 were under 0.1 eV, and the rest were 0.12 to 2.3 eV. So a high barrier or a small cross-section here doesn't show that the real capture is slow."}, "known_error": "A random sample, of 69 levels of 25 defects, was repeated in HSE06 in a cell about twice as large, at one k-point. In gaps over 2 eV the levels moved by 0.3% of the gap on average, the relaxation energies by 1.5% of their mean and the barriers by 5% of theirs. In narrower gaps those were 1.3%, 7% and 27%, the last mostly in a few cases. Cross-sections typically moved under twofold, but at worst by over 10⁵ (in Ge). By the later, fuller set of those repeats, about one in nine distances between the minima, and one in seven Huang–Rhys factors, moved by 10% or more. Searching 26 crossings in all coordinates changed their barriers by about 20% of their mean, and lowered 5 by over 0.1 eV. In a small cell, VASP's HSE06 repeated 172 sums of the two relaxation energies to 0.3% of their mean in the wider gaps, and to 0.5% in the narrower. In one more it ended in another electronic state, and was 55% higher. A barrier that rests on an extended curve is rough. Searching 47 defects again, with three times the random moves, found a state that was over 0.1 eV lower at 5 of their 154 stable charges (3%), all in oxides.", "definitions": "Q is the mass-weighted distance along the straight line from the higher charge's minimum (x = 0) to the lower's (x = 1). A charge's relaxation energy is its energy at the other's structure above its own minimum. Its phonon energy is from the cell's curvature along Q about that minimum, and its Huang–Rhys factor counts the phonons in its relaxation. A barrier on the curves is the least classical energy at which the two states meet, with the carrier at its band's edge. Tunnelling or a crossing off the line can make a real activation energy far lower, and a repulsive centre's field adds to it. Marcus's is (released − λ)²/4λ, for the mean relaxation energy λ, where the two are within twofold. A capture is inverted if it releases more than the final charge's relaxation energy. Light's energies are vertical ones, between the level and that band's edge. They're given where they lie in the gap and both charges keep the carrier on the defect, and don't show that it glows. A width is at half height, for a Gaussian. It takes one vibration along the line for all those in the cell, and so is narrower than they would give wherever soft and stiff ones both take part. A cross-section is for direct capture by many phonons alone, into one final structure, and is the coefficient over √(3kT/m), with the density-of-states mass. It leaves out capture through excited or hydrogen-like states, other vibrations, Auger capture and light, so a real one can be far larger. The carrier is taken to be in its band, though many oxides trap holes by themselves. A host's atom between the sites, with an empty site beside it, has sometimes just swung aside by about 1 Å, with its bonds whole. A small v is a vacancy.", "notes_with_values_in_HSE06_unless_they_name_another_method": ["Some of these results are doubtful; see the notes after them."], "band_gap_eV": {"HSE06": 1.09, "DD-r²SCAN": 1.1, "HISS": 1.35, "r²SCAN": 0.77}, "level_above_valence_band_eV": {"HSE06": 0.33, "DD-r²SCAN": 0.34, "HISS": 0.45, "r²SCAN": 0.26}, "distance_between_the_minima_u½Å": {"HSE06": 2.29, "DD-r²SCAN": 2.16, "HISS": 2.39, "r²SCAN": 1.19}, "longest_move_of_an_atom_Å": {"HSE06": 0.1, "DD-r²SCAN": 0.09, "HISS": 0.11, "r²SCAN": 0.05}, "states": [{"charge": 0, "net_spin_μB": 2, "structure_in_HSE06": "One Hg lies on a 4-fold site of Si, with 4 Ge at 2.50 to 2.60 Å.", "relaxation_energy_eV": {"HSE06": 0.08, "DD-r²SCAN": 0.07, "HISS": 0.13, "r²SCAN": 0.04}, "phonon_energy_meV": {"HSE06": 12, "DD-r²SCAN": 12, "HISS": 13, "r²SCAN": 15}, "Huang_Rhys_factor": {"HSE06": 6.8, "DD-r²SCAN": 6.0, "HISS": 9.6, "r²SCAN": 2.7}}, {"charge": -1, "net_spin_μB": 1, "structure_in_HSE06": "One Hg lies on a 4-fold site of Si, with 4 Ge at 2.51 to 2.64 Å.", "relaxation_energy_eV": {"HSE06": 0.11, "DD-r²SCAN": 0.1, "HISS": 0.16, "r²SCAN": 0.05}, "phonon_energy_meV": {"HSE06": 15, "DD-r²SCAN": 15, "HISS": 16, "r²SCAN": 17}, "Huang_Rhys_factor": {"HSE06": 7.6, "DD-r²SCAN": 6.7, "HISS": 9.9, "r²SCAN": 2.7}}], "electron_capture": {"reaction": "Hg_Si(0) + e⁻ → Hg_Si(-1)", "centre": "neutral", "energy_released_eV": {"HSE06": 0.76, "DD-r²SCAN": 0.76, "HISS": 0.9, "r²SCAN": 0.51}, "barrier_rests_on_an_extended_curve_in": "HSE06, DD-r²SCAN, HISS and r²SCAN", "barrier_on_the_curves_eV": {"HSE06": "0.9 to 1.5, by where the extension begins", "DD-r²SCAN": 1.79, "HISS": "0.8 to 1.5, by where the extension begins", "r²SCAN": 0.93}, "Marcus's_barrier_eV": {"HSE06": 1.11, "DD-r²SCAN": 1.33, "HISS": 1.02, "r²SCAN": 1.26}, "emitted_light_eV": {"HSE06": 0.65, "DD-r²SCAN": 0.66, "HISS": 0.75, "r²SCAN": 0.47}, "its_width_at_0_K_eV": {"DD-r²SCAN": 0.07}, "absorbed_light_that_frees_the_carrier_eV": {"HSE06": 0.84, "DD-r²SCAN": 0.83, "HISS": 1.03, "r²SCAN": 0.56}, "direct_multiphonon_cross_section_at_300_K_cm²": {"DD-r²SCAN": "under 1e-24", "r²SCAN": "under 1e-24"}, "in_HSE06": {"coupling_eV_per_u½Å": 0.0014, "coupling_taken_at": "Hg_Si(-1)", "Sommerfeld_factor_at_300_K": 1.0}}, "hole_capture": {"reaction": "Hg_Si(-1) + h⁺ → Hg_Si(0)", "centre": "attractive", "energy_released_eV": {"HSE06": 0.33, "DD-r²SCAN": 0.34, "HISS": 0.45, "r²SCAN": 0.26}, "barrier_rests_on_an_extended_curve_in": "DD-r²SCAN, HISS and r²SCAN", "barrier_on_the_curves_eV": {"HSE06": "not found, as the level stops moving", "DD-r²SCAN": 0.49, "HISS": 0.31, "r²SCAN": 0.33}, "Marcus's_barrier_eV": {"HSE06": 0.14, "DD-r²SCAN": 0.18, "HISS": 0.16, "r²SCAN": 0.26}, "emitted_light_eV": {"HSE06": 0.25, "DD-r²SCAN": 0.26, "HISS": 0.32, "r²SCAN": 0.22}, "its_width_at_0_K_eV": {"HSE06": 0.05, "DD-r²SCAN": 0.06, "HISS": 0.09, "r²SCAN": 0.06}, "absorbed_light_that_frees_the_carrier_eV": {"HSE06": 0.45, "DD-r²SCAN": 0.44, "HISS": 0.6, "r²SCAN": 0.31}, "doubts_on_the_cross_section": "The coupling was taken at a minimum beyond the stretch over which the curves follow one orbital, so it may be another orbital's. The coupling is that of one of several orbitals of nearly the same energy, so the carrier's own may differ. An attractive centre often captures much faster through its hydrogen-like states.", "direct_multiphonon_cross_section_at_300_K_cm²": {"DD-r²SCAN": 2.7e-18, "HISS": 6e-17, "r²SCAN": 7.3e-17}, "its_range_among_the_hybrids_in_decades": 1.3, "in_HSE06": {"coupling_eV_per_u½Å": 0.023, "coupling_taken_at": "Hg_Si(0)", "Sommerfeld_factor_at_300_K": 5.4}}, "agreement_between_methods": {"the_level_lies": {"in the gap's lower half": "HSE06, DD-r²SCAN, HISS and r²SCAN"}, "the_lower_barrier_on_the_curves_is": {"the hole's": "DD-r²SCAN and r²SCAN"}, "the_electron's_capture_is": {"inverted": "HSE06, DD-r²SCAN, HISS and r²SCAN"}, "the_hole's_capture_is": {"inverted": "HSE06, DD-r²SCAN, HISS and r²SCAN"}, "range_of_λ_among_the_hybrids_as_percent_of_its_mean": 52}, "atoms_in_HSE06": {"orbital_that_takes_the_carrier": "By Löwdin's projections at x = 0.5 and one k-point, which can make like atoms differ, it has 24% on Ge2 (mostly p), 13% on Ge4 (mostly p) and 5% on Hg1 (mostly p), and 15% on the half of the atoms that is furthest from the defect.", "bonds_and_near_distances_that_change_most_Å_from_0_to_-1": ["Ge4–Hg1 2.598 → 2.510", "Ge2–Hg1 2.597 → 2.510", "Ge3–Hg1 2.598 → 2.640", "Si2–Ge6 2.408 → 2.381", "Si1–Ge5 2.408 → 2.381", "Si1–Ge2 2.387 → 2.361"], "columns": "atom | place at x = 0, in Å from the defect's middle | move to x = 1, in Å | moments at x = 0 and 1, in μB", "nearest_atoms": ["Hg1 | 0.00 0.00 0.00 | -0.10 0.00 0.00 | 0.28 0.14", "Ge1 | 1.44 -1.44 1.44 | 0.02 0.05 -0.05 | 0.02 0.03", "Ge2 | -1.55 -1.39 -1.55 | 0.06 0.00 -0.01 | 0.21 0.03", "Ge3 | 1.39 1.55 -1.55 | 0.04 -0.03 0.03 | 0.22 0.27", "Ge4 | -1.55 1.55 1.39 | 0.07 0.01 0.00 | 0.22 0.03", "Si1 | -0.04 -2.73 -2.83 | -0.03 -0.04 -0.03 | 0.04 0.00", "Si2 | -0.04 2.83 2.73 | -0.03 0.03 0.03 | 0.04 0.00", "Ge5 | -1.44 -4.12 -4.22 | 0.00 -0.03 -0.03 | 0.03 0.00", "Ge6 | -1.44 4.22 4.12 | 0.00 0.03 0.03 | 0.03 0.00"]}, "curves_in_HSE06": {"columns": "x | Q in u½Å | the cell's energy in eV above its own minimum, of Hg_Si(0) | of Hg_Si(-1). Brackets mark a point that the curve leaves out, as one charge's electrons are changing their state there or before it, and a dash one that wasn't obtained.", "points": ["-4.89 | -11.21 | 2.588 | –", "-3.60 | -8.24 | 1.395 | –", "-2.41 | -5.52 | 0.614 | –", "-1.23 | -2.83 | 0.153 | (0.360)", "0.00 | 0.00 | 0.000 | (0.113)", "0.25 | 0.57 | 0.006 | 0.070", "0.50 | 1.14 | 0.023 | 0.032", "0.75 | 1.72 | 0.050 | 0.008", "1.00 | 2.29 | 0.083 | 0.000", "2.03 | 4.64 | 0.309 | 0.154", "3.01 | 6.90 | 0.795 | 0.607", "4.04 | 9.25 | (1.609) | 1.395", "5.15 | 11.80 | (2.819) | 2.581"]}, "host_crystal": {"primitive_cell_Å": ["2.7734 -2.7734 0.0000", "-2.7734 0.0000 -2.7734", "2.7734 2.7734 0.0000"], "supercell_matrix": [[3, 6, 3], [3, 0, 3], [3, 0, -3]], "nearest_image_Å": 16.6, "means_over_directions_in_HSE06": {"optical_permittivity": 12.37, "static_permittivity": 12.4}, "masses_of_one_band_and_valley_in_HSE06": {"electron": {"density_of_states": 0.33, "harmonic_mean": 0.26}, "hole": {"density_of_states": 0.46, "harmonic_mean": 0.16}}}, "notes_on_the_results": {"notes_with_values_in_HSE06_unless_they_name_another_method": ["Hg_Si(0) has parallel spins that are shared among several atoms, which a hybrid's single determinant may favour too much.", "In the search for starts Hg_Si(0) had another spin within 0.1 eV, so its spin is undecided.", "In HSE06 the level stops moving along the line before it reaches the valence band. An excited state, which an extended curve may follow, or other motions could still take it there, so this doesn't show that holes are captured slowly.", "In HSE06 and HISS the range of the electron's barrier includes an extension from a point at which two orbitals seem to mix, which tends to be too high.", "In HSE06, HISS and r²SCAN the carrier changes its orbital on the defect between the minima. The curves keep to one orbital, so barriers beyond that change are less sure."]}, "run_times": ["HSE06 relaxation and search for lower electronic states in our DFT code, 3 runs (216 atoms): 42 to 94 s each on one H100.", "HSE06 in our DFT code: both charges' relaxations, the points of both curves, and the searches for lower electronic states (216 atoms): 653 s on one H100.", "HSE06 relaxation of the perfect supercell, and band edges in the primitive cell, in our DFT code (216 atoms): 20 s on one H200.", "HSE06 electron–phonon couplings with the band edges in our DFT code (216 atoms): 423 s on one H100.", "DD-r²SCAN in our DFT code: both charges' relaxations, the points of both curves, and the searches for lower electronic states (216 atoms): 744 s on one H100.", "DD-r²SCAN relaxation of the perfect supercell, and band edges in the primitive cell, in our DFT code (216 atoms): 28 s on one H200.", "HISS in our DFT code: both charges' relaxations, the points of both curves, and the searches for lower electronic states (216 atoms): 527 s on one H100.", "HISS relaxation of the perfect supercell, and band edges in the primitive cell, in our DFT code (216 atoms): 24 s on one H200.", "r²SCAN in our DFT code: both charges' relaxations, the points of both curves, and the searches for lower electronic states (216 atoms): 10,843 s on 32 vCPUs (Intel Xeon).", "r²SCAN relaxation of the perfect supercell, and band edges in the primitive cell, in our DFT code (216 atoms): 45 s on 32 vCPUs (AMD EPYC)."]}